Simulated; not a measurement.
{"formula": "Ca8Ni2Zn", "space_group": "Cm", "property": "plasma frequency and Fermi velocity", "method": {"name": "r²SCAN", "program": "The DFT code and BoltzTraP2 26.3.1", "known_error": "In our tests on 28 metals, its plasma frequencies missed the measured ones by 13% in the median and were mostly too high, most of all in the magnets Fe and FeSn, at 1.7 and 2.6 times the measured."}, "notes": ["BoltzTraP2 interpolated the bands from 1412 irreducible k-points. The sums over the Fermi surface are at 300 K, without spin–orbit coupling. The plasma frequency is Drude's, unscreened. All electrons are taken to have one mean free path λ, which isn't calculated. Correlations that make electrons heavier are left out."], "values": {"plasma_frequency_eV": 2.18, "rms_fermi_velocity_1e5_m_per_s": 2.77, "resistivity_times_mean_free_path_1e-16_ohm_m2": 31.3, "lowest_plasma_frequency_eV": 2.05, "highest_plasma_frequency_eV": 2.33, "resistivity_times_mean_free_path_along_best_axis_1e-16_ohm_m2": 27.7, "resistivity_times_mean_free_path_along_worst_axis_1e-16_ohm_m2": 34.6}, "structure": {"cell": {"a": 8.904, "b": 13.127, "c": 5.927, "beta": 104.44}, "sites": [["Ca", "2a", 0, 0, 0], ["Ca", "2a", 0.2528, 0, 0.6013], ["Ca", "4b", 0.1229, 0.2647, 0.7962], ["Ca", "4b", 0.3233, 0.3663, 0.3835], ["Ca", "4b", 0.4244, 0.1348, 0.2054], ["Ni", "4b", 0.1253, 0.1866, 0.301], ["Zn", "2a", 0.6253, 0, 0.9057]], "relaxed_in": "r²SCAN", "starting_structure": "a calculated one from the Alexandria database"}, "ground_state": {"method": "r²SCAN", "program": "dft", "energy_above_hull_meV_per_atom": 107, "magnetic_order": "none"}, "notes_on_the_results": {"notes": ["The plasma frequency is 2.33 eV along a, 2.14 along b and 2.05 normal to the ab plane, with a root mean square of 2.18. On their own k-mesh, these sums have 0.72 states per eV and atom at the Fermi level.", "The resistivity times λ is 27.7 × 10⁻¹⁶ Ω m² at 2° from a, 32.4 along b and 34.6 at 2° from the normal to the ab plane, with a harmonic mean of 31.3."]}, "run_times": {"this_property": ["r²SCAN single point with band energies, 7 runs (11 atoms, 150 k-points): from 19 s (bands at 75 k-points) to 98 s (bands at 1,412 k-points) on 16 vCPUs (AMD EPYC), summing to 5.1 min.", "BoltzTraP2, band interpolation and Boltzmann transport, 4 runs (11 atoms, 7 bands): from 3 s (75 irreducible k-points) to 11 s (1,412 irreducible k-points) on 4 vCPUs (AMD EPYC), summing to 21 s.", "Together these used 83 vCPU-minutes."]}}